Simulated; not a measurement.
{"formula": "Sc2ZrAl2", "space_group": "Cmcm", "property": "orbital make-up of the electronic states", "method": {"name": "r²SCAN, with Löwdin's projections of the states", "program": "our DFT code", "known_error": "In our tests on 61 crystals, our DFT code and VASP agreed within 0.05 eV on a centre and 1 point on a share nine times in ten, but another choice of orbitals often changes a share by 10 to 60% of itself, and typically moves a centre by 0.1 eV, or by 0.3 for an early metal's d and 0.7 for a metal's p."}, "notes": ["Our DFT code projects the states on free atoms' orbitals, made orthogonal by Löwdin's method, and our own script averages over energy, so counts and shares are approximate.", "A shell's centre is the mean energy of the middle 80% of its filled states, over all its element's atoms, and its marks are the means around their 10% and 90% points. Its count includes its share of the bonds, so a formally empty shell has one too.", "Energies are from the Fermi level, and states are counted down to −17 eV. A shell may have gaps between its marks, so its centre is a mean and needn't be a level. Weight in a distant band can pull a mark far out, and the centre too.", "Densities of states are of both spins, and are converged to about 5%, except beside narrow peaks and in dips. Those at the Fermi level are averaged over about 0.1 eV, so beside a steep edge they take in its tail.", "The rest of the states lies in shells that aren't named, such as most elements' outer s, or in no orbital, as between the atoms. Most metals' empty p shells aren't projected on, so their neighbours' counts and shares take in part of that weight.", "The d shell of Sc is wide enough to take in part of the neighbours' states, so its weight in the filled states and at the Fermi level can be too high."], "caution": "The crystal's structure or ground state is in some doubt; see the notes after the results.", "values": {"filled_shells": {"Sc 3d": {"electrons_per_atom": 1.9, "centre_eV": -1.33, "lower_mark_eV": -3.9, "upper_mark_eV": -0.3}, "Zr 4d": {"electrons_per_atom": 3.2, "centre_eV": -1.4, "lower_mark_eV": -3.9, "upper_mark_eV": -0.3}, "Al 3p": {"electrons_per_atom": 2.4, "centre_eV": -2.26, "lower_mark_eV": -5.2, "upper_mark_eV": -0.6}}, "states_at_the_fermi_level_per_eV_per_atom": 0.27, "mean_states_per_eV_per_atom_in_ranges_from_the_fermi_level": {"−1.5 to 0 eV": 0.85, "−0.3 to 0 eV": 0.59, "0 to 0.3 eV": 0.42, "0 to 1.5 eV": 0.77}, "shares_at_the_fermi_level_percent": {"Sc 3d": 40, "Zr 4d": 32, "Al 3p": 22, "the rest": 6}, "states_at_the_fermi_level_per_eV_per_atom_of_its_element": {"Sc 3d": 0.27, "Zr 4d": 0.43, "Al 3p": 0.15}}, "structure": {"cell": {"a": 4.048, "b": 22.882, "c": 4.365}, "sites": [["Sc", "4c", 0, 0.0477, 0.25], ["Sc", "4c", 0, 0.2445, 0.25], ["Zr", "4c", 0, 0.8571, 0.25], ["Al", "4c", 0, 0.4525, 0.25], ["Al", "4c", 0, 0.6484, 0.25]], "relaxed_in": "r²SCAN", "starting_structure": "a calculated one from the Alexandria database"}, "ground_state": {"method": "r²SCAN", "program": "our DFT code", "energy_above_hull_meV_per_atom": 51, "magnetic_order": "antiferromagnetic"}, "notes_on_the_results": {"notes": ["Within 1.5 eV of the Fermi level the density of states, per eV and atom and averaged over about 0.1 eV, is highest (1.11) at −0.70 eV. It stays above half of that from −2.53 to −0.18 eV, which reaches beyond those 1.5 eV. Within 1.5 eV of the Fermi level it is lowest (0.25) at +0.05 eV.", "The remaining notes are on the crystal's structure and ground state.", "Only some starts reach its moments, and DFT often gives such a metal moments that the real one lacks, so this one's may not be real.", "In its magnetic order, a distortion shifts atoms by up to 0.01 Å, which is averaged out in the structure that is given."]}, "run_times": {"this_property": ["Our DFT code, r²SCAN single point with density of states (20 atoms, 324 k-points, 2,312-point k-mesh for the density of states, spin-polarised): 4.8 min on 16 vCPUs (AMD EPYC)."]}}